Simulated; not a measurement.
{"formula": "ZnSiP2", "space_group": "I-42d", "property": "point defect", "of": {"defect": "interstitial P"}, "method": {"name": "HSE06 supercell at one k-point, with the atoms held where r²SCAN left them after a search in PBEsol, and corrected for its size", "program": "VASP 6.6.1, with our DFT code for the band gap and the permittivities, and pydefect 0.10.1 for the correction", "known_error": "This sort of defect wasn't checked systematically, but donors' levels deeper than 0.1 eV were 0.3 eV from measured ones on average, and anion vacancies' 0.5 eV."}, "notes": ["Charges from +3 to −3 were calculated, in a supercell of 48 atoms whose images lie 10.0 Å apart. There, at one mean-value k-point, away from Γ, VASP relaxed 23 defect structures with PBEsol, and then, with r²SCAN, the best at each charge that the defect held. A relaxation stops, often at its first step in the second functional, once it is predicted to gain under 4 meV more in the first or 8 meV in the second, and that gain is counted. One that runs out of steps may have up to 50 meV left. The size correction (after Kumagai and Oba) uses a static permittivity of 11.2 to 11.3 by axis.", "VASP then ran HSE06 on six of the defect's structures and on the perfect cell, with the atoms held. Those are the states that were stable in r²SCAN or might become so, and the hybrid hasn't tested any other charge. The valence-band top is the perfect cell's highest level, moved by r²SCAN's step from its k-point to the true top, and the gap of 2.0 eV is HSE06's by our DFT code.", "Each charge's spin was chosen in PBEsol, at a k-point that splits degenerate levels, so a higher one may be the true one. Only its likeliest places were calculated, so a lower one may have been missed. Only the nearest neighbours are listed, so longer bonds may be left out.", "The remaining notes are on the crystal's structure and ground state.", "The gap in r²SCAN is typically 20 to 30% too narrow, by our tests."], "caution": "Some of these results are doubtful; see the notes after them.", "values": {"host_band_gap_eV": 1.99, "stable_charges": [2, 1, 0, -1], "transition_levels": [{"charges": "+2/+1", "above_valence_band_eV": 0.08, "below_conduction_band_eV": 1.9}, {"charges": "+1/0", "above_valence_band_eV": 0.98, "below_conduction_band_eV": 1.01}, {"charges": "0/-1", "above_valence_band_eV": 1.31, "below_conduction_band_eV": 0.67}]}, "structure": {"cell": {"a": 5.378, "c": 10.466}, "sites": [["Zn", "4a", 0, 0, 0], ["Si", "4b", 0, 0, 0.5], ["P", "8d", 0.2668, 0.25, 0.125]], "relaxed_in": "r²SCAN", "starting_structure": "a calculated one from the Open Quantum Materials Database"}, "ground_state": {"method": "r²SCAN", "program": "our DFT code", "energy_above_hull_meV_per_atom": 0, "magnetic_order": "none"}, "notes_on_the_results": {"notes": ["As the Fermi level rises through the gap, the defect's charge goes from +2 to +1, then 0, then −1. (+2/+1) lies 0.08 eV above the valence-band top and 1.90 eV below the conduction-band bottom. (+1/0) lies 0.98 eV above the valence-band top and 1.01 eV below the conduction-band bottom. (0/−1) lies 1.31 eV above the valence-band top and 0.67 eV below the conduction-band bottom.", "Counting from the valence-band top, the study from r²SCAN's energies, in the same gap, has (+2/+1) at 0.16 eV; (+1/0) at 0.95 eV; (0/−1) at 1.35 eV.", "At a charge of −1, it has 1 Si at 2.11 Å, 1 P at 2.11 Å and 1 Zn at 2.51 Å, and one P atom has moved 0.8 Å away from it. At a charge of 0, with one unpaired electron and 44% of the atoms' spin on one P, it has 1 P at 2.08 Å, 1 Si at 2.15 Å and 1 Zn at 2.52 Å, and one P atom has moved 0.7 Å away from it. At a charge of +1, it has 2 P at 2.18 to 2.21 Å and 1 Zn at 2.23 Å, and one Zn atom has moved 1.0 Å away from it. At a charge of +2, with one unpaired electron and 48% of the atoms' spin on two P, it has 2 P at 2.17 to 2.22 Å and 1 Zn at 2.31 Å, and one Zn atom has moved 1.0 Å away from it.", "That near the valence-band top, and at so high a charge, (+2/+1) may not lie in the gap at all, given the error of the correction for the cell's size."]}, "run_times": {"this_property": ["Our DFT code, r²SCAN single point (8 atoms, 75 k-points): 4 s on 4 vCPUs (AMD EPYC).", "Our DFT code, HSE06 single point with band energies (8 atoms, 75 k-points, bands at 2 k-points): 25 s on 16 vCPUs (AMD EPYC).", "Our DFT code, r²SCAN single point with band energies (8 atoms, 147 k-points, bands at 4 k-points): 4 s on 4 vCPUs (AMD EPYC).", "Our DFT code, r²SCAN DFPT Γ-point phonons, permittivity and Born charges with their ground state (8 atoms, 5×5×5 k-mesh, further k-points of its own for the field's response): 18 s on 16 vCPUs (AMD EPYC).", "pydefect, finite-size charge corrections, 36 runs: 2 to 3 s each on 4 vCPUs (AMD EPYC), summing to 78 s.", "Its runs, timed or not, include those on the perfect crystal, and the semilocal search for the defect's structures."]}}